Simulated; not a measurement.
{"formula": "SrAu3Al3", "space_group": "Pmmn", "property": "Bader charges", "method": {"name": "r²SCAN, with Bader's analysis of the density", "program": "our DFT code", "known_error": "In our tests on over 100 crystals, our DFT code's and VASP's mean charges of an element differed by 0.01 e in the median, and by about 0.3 e at most, in perchlorates, where our DFT code's match a calculation with all the electrons."}, "notes": ["Sites are numbered by element in the order of the structure's list, and are given only where an element's atoms differ by 0.05 e or more.", "A Bader charge is not an oxidation state: in a salt it's usually smaller, and in an alloy it also counts how the atoms share the space.", "Our own script averages the atoms' charges, and gives any maximum of the density on a bond between two like atoms of a non-metal or metalloid to those atoms.", "Electrons between the atoms, as in an electride, count as an atom's unless the density has a maximum there.", "The values leave out spin–orbit coupling."], "structure": {"origin_choice": 2, "cell": {"a": 4.328, "b": 7.332, "c": 8.689}, "sites": [["Sr", "2a", 0.25, 0.25, 0.2358], ["Au", "2b", 0.25, 0.75, 0.4575], ["Au", "4e", 0.25, 0.036, 0.9002], ["Al", "2b", 0.25, 0.75, 0.1453], ["Al", "4e", 0.25, 0.0607, 0.6062]], "relaxed_in": "r²SCAN", "starting_structure": "a calculated one, made by putting other elements into a structure from the Materials Project or the Crystallography Open Database and relaxing it with the learned potential PET-OMat"}, "values": {"mean_charges_e": {"Sr": 1.41, "Au": -2.14, "Al": 1.67}, "charges_of_unlike_sites_e": {"Au1": -3.31, "Au2": -1.55}, "mean_basin_volumes_Å3": {"Sr": 18.0, "Au": 31.0, "Al": 9.0}}, "ground_state": {"method": "r²SCAN", "program": "our DFT code", "energy_above_hull_meV_per_atom": 15, "magnetic_order": "none"}, "run_times": {"this_property": ["Our DFT code, r²SCAN single point with Bader charges (14 atoms, 320 k-points): 16 s on 16 vCPUs (AMD EPYC)."]}}